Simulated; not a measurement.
{"formula": "KAg2FeV2O8", "space_group": "P-3", "property": "magnetic ground state among collinear orders", "method": {"name": "r²SCAN+U (U = 2.5 eV on Fe and 1 eV on V)", "program": "dft", "known_error": "On oxides and halides with a U in our tests, it told rightly whether a magnet has a net moment or is an antiferromagnet in 158 of 184, missed measured ordered moments by 0.3 μB on average, and gave an order to 10 of 11 that really have none. Its competing phases and elements may have used one too. Put on one zero, their energies agreed within 0.13 meV per atom in nine of ten, but about one magnetic run in fifty ended in another state."}, "notes": ["The moments are spins alone, and a site's is that within a sphere whose radius is about 0.4 of its atom's shortest bond.", "A label such as O2 counts that element's sites, in the structure's order.", "In our tests on oxides, the gap in r²SCAN with a U missed measured ones by 0.5 eV on average, and was about as often too wide as too narrow.", "The nearest spins form triangles, whose three spins can't all be opposed. So a non-collinear order, which this search leaves out, may be lower."], "caution": "Some of these results are doubtful; see the notes after them.", "values": {"magnetic_order": "antiferromagnetic", "kind_of_order_is_decided_in_this_method": true, "net_moment_μB_per_formula_unit": 0.0, "site_moments_μB": {"Fe": [4.03, -4.03], "O2": [0.06, -0.06]}, "list_of_orders": [{"order": "the ground state's order (spins opposed in 2/3 of the Fe–Fe pairs at 5.47 Å and all at 7.29 Å)", "energy_meV_per_magnetic_atom": -1.0}, {"order": "spins opposed in 2/3 of the Fe–Fe pairs at 5.47 Å and none at 7.29 Å", "energy_meV_per_magnetic_atom": -1.0}, {"order": "spins opposed in none of the Fe–Fe pairs at 5.47 Å and all at 7.29 Å", "energy_meV_per_magnetic_atom": -0.2}, {"order": "parallel spins", "energy_meV_per_magnetic_atom": 0}]}, "structure": {"cell": {"a": 5.471, "c": 7.291}, "sites": [["K", "1a", 0, 0, 0], ["Ag", "2d", "1/3", "2/3", 0.2806], ["Fe", "1b", 0, 0, 0.5], ["V", "2d", "1/3", "2/3", 0.7365], ["O", "2d", "1/3", "2/3", 0.9629], ["O", "6g", 0.0824, 0.3308, 0.6614]], "relaxed_in": "r²SCAN+U (U = 2.5 eV on Fe and 1 eV on V)", "starting_structure": "a calculated one from the Materials Project"}, "measured": ["The measured magnetic order is antiferromagnetic, helical, with k ≈ (1/3, 1/3, 0.39), by neutron diffraction, at low temperature (Amuneke et al., Chemistry of Materials, 2014).", "A real order can be non-collinear, or repeat over a longer distance than any of the few arrangements that are calculated."], "ground_state": {"method": "r²SCAN+U", "program": "dft", "energy_above_hull_meV_per_atom": 0}, "notes_on_the_results": {"notes": ["By their coarse meshes of k-points, the list's energies can be several meV off.", "Spins are opposed in 2/3 of the Fe–Fe pairs at 5.47 Å and in all at 7.29 Å. The spins form alternating (011) layers, 4.0 Å apart.", "This is the lowest state found from five collinear starts. The list's distances and energies, per Fe, are from rougher runs with fewer k-points, on the structure relaxed from parallel spins. With the full k-points, and relaxed only where that promised a gain, this state lies 1.0 meV per Fe below parallel spins. Relaxing this order promised next to no gain, so its structure is the one to which the parallel start relaxed. The list leaves out the state without moments, which lies at +2834."]}}